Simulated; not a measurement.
{"material": "amorphous Si₃₆Mg₂₅La₂₄Al₁₅ oxynitride with 8% N", "family": "silicate glasses and oxynitrides", "design": {"base": "Si", "second": "Al", "second_percent": 15, "third": "La", "third_percent": 24, "fourth": "Mg", "fourth_percent": 25, "nitrogen": 8}, "nominal_atomic_percent": {"Al": 6.01, "La": 9.62, "Mg": 10.02, "N": 4.79, "O": 55.13, "Si": 14.43}, "method": "One cell of this glass, which learned potentials quenched from the melt and DFT then relaxed. One cell's values scatter about the glass's. Springs kept the hot anions from pairing. So fast a quench leaves more disorder than a real glass has, and the composition may really crystallise or unmix. VASP then calculated the cells in r²SCAN+rVV10 at one k-point, without spin. A cell counts as relaxed if no force is over 0.15 eV/Å. A learned potential proposes how the ions follow a strain or a field, and directions in which it slides are pinned. That can leave one cell's modulus a fifth too high. The moduli are Voigt's averages, an upper bound. Neighbours are counted within 1.32 times the cation's usual distance to its three nearest anions, and their means are over the cations. The mean bond length averages each kind of bond's median. The formation energy is from the elements' crystals and molecules, whose runs had their own cutoff and k-meshes, with no correction. The electrons' responses are plain r²SCAN's. The spectrum is of independent electrons on a finer mesh, with the empty bands raised by HSE06's shift. Tauc's line is fitted where α is 30,000 to 200,000 per cm, and no gap is given where it ends well below the cells' lowest transitions. The index is at 633 nm, from ε∞ in a finite field, with that spectrum's dispersion.", "check_against_measurements": {"summary": "Against measurements on dense films and bulk glasses of oxides and oxynitrides, this method's mean error, and its root-mean-square error in a change, were: density 1% low and 5% (45 cases); Young's modulus 18% low and 21% (29 cases); index 1% high and 3% (34 cases); dielectric constant κ 3% low and 37% (76 cases); Tauc gap 13% low and 23% (31 cases, and 1 with no value). Over amorphous materials of all sorts, they were 1% high and 2% for 50 bond lengths, and 1% high and 13% for 53 coordination numbers. No formation energy or thermal conductivity was compared.", "properties": {"density": {"bar": "met", "least_change_taken_as_resolved": "12%"}, "Young's modulus": {"bar": "missed, with an error in a change of 21% (23% among films), against a bar of 11% and 64% for predicting no change", "least_change_taken_as_resolved": "26%"}, "refractive index": {"bar": "missed, with an error in a change of 4.1% among films, against a bar of 3.5% and 19% for predicting no change", "least_change_taken_as_resolved": "7%"}, "dielectric constant κ": {"bar": "missed, with an error in a change of 37% (45% among films), against a bar of 15% and 90% for predicting no change", "least_change_taken_as_resolved": "45%"}, "Tauc gap": {"bar": "missed, with an error in a change of 23%, against a bar of 9% and 39% for predicting no change", "least_change_taken_as_resolved": "26%"}, "mean bond length": {"bar": "missed, with an error in a change of 2.7% among films, against a bar of 2% and 22% for predicting no change", "least_change_taken_as_resolved": "4%"}, "mean coordination number": {"bar": "missed, with an error in a change of 13% (15% among films), against a bar of 10% and 69% for predicting no change", "least_change_taken_as_resolved": "17%"}}}, "atoms_in_the_cell": {"Al": 6, "La": 9, "Mg": 10, "N": 5, "O": 55, "Si": 15}, "density_g_per_cm3": 3.855, "youngs_modulus_gpa": 87.629, "mean_coordination": 4.975, "mean_bond_length_angstrom": 2.057, "formation_energy_ev_per_atom": -3.046, "static_dielectric_constant": 12.183, "refractive_index": 1.762, "tauc_gap_ev": 5.463, "bulk_modulus_gpa": 77.217, "shear_modulus_gpa": 33.424, "electronic_dielectric_constant": 3.047, "hse06_gap_between_levels_at_gamma_ev": 4.243, "failures": [], "structure_from_the_learned_potential": {"cubic_cell_side_angstrom": 10.92, "positions_angstrom": {"Al": [[0.437, 3.175, 2.383], [5.091, 4.097, 5.472], [4.826, 8.528, 9.318], [3.088, 2.268, 3.566], [8.22, 2.108, 9.659], [1.921, 7.612, 8.128]], "La": [[4.105, 4.99, 8.423], [5.9, 0.921, 3.702], [6.304, 8.024, 6.16], [3.796, 0.594, 8.262], [7.012, 8.548, 1.856], [9.498, 6.301, 4.376], [1.537, 4.448, 5.819], [8.602, 5.149, 7.811], [6.42, 4.109, 0.657]], "Mg": [[7.214, 10.539, 8.271], [9.295, 2.556, 6.076], [9.596, 10.282, 3.036], [0.57, 0.107, 5.807], [4.291, 6.768, 0.82], [9.672, 8.528, 6.812], [3.1, 4.196, 0.696], [9.808, 0.059, 0.116], [9.41, 5.565, 0.578], [2.012, 9.346, 2.152]], "N": [[9.684, 7.633, 0.306], [1.296, 6.313, 4.168], [8.362, 2.71, 7.925], [5.993, 7.902, 10.618], [5.897, 3.872, 7.081]], "O": [[9.404, 8.308, 2.782], [9.842, 4.491, 5.817], [9.898, 0.032, 4.774], [10.279, 5.377, 9.744], [6.208, 4.818, 4.307], [6.006, 1.121, 7.7], [8.473, 7.024, 6.304], [1.908, 4.507, 10.251], [2.222, 9.051, 4.154], [3.54, 7.36, 8.947], [7.619, 10.131, 3.922], [8.092, 5.404, 2.39], [9.743, 2.715, 2.791], [3.263, 1.917, 10.26], [6.365, 6.575, 8.227], [4.442, 2.708, 4.554], [10.834, 8.237, 5.26], [5.728, 6.257, 2.013], [10.872, 7.686, 8.412], [2.251, 7.681, 6.395], [0.276, 4.96, 2.013], [10.649, 10.159, 7.282], [3.707, 5.058, 5.988], [0.245, 3.493, 8.425], [2.5, 10.807, 6.147], [2.833, 0.004, 1.129], [1.561, 3.08, 3.749], [1.548, 5.728, 8.059], [2.863, 5.706, 1.88], [7.058, 7.28, 3.924], [0.952, 0.898, 8.864], [8.784, 2.805, 0.312], [8.04, 9.865, 6.527], [8.372, 8.05, 9.015], [1.002, 7.544, 1.86], [10.552, 9.688, 9.824], [4.342, 10.064, 10.14], [3.675, 8.587, 1.37], [3.169, 0.501, 3.705], [8.337, 0.384, 9.761], [0.285, 1.944, 6.426], [4.781, 9.796, 4.976], [4.591, 5.026, 10.733], [5.595, 9.342, 7.965], [0.104, 9.856, 1.608], [7.078, 2.403, 2.278], [8.824, 0.51, 1.694], [7.719, 5.72, 10.298], [1.987, 9.417, 8.614], [6.502, 2.785, 9.618], [1.105, 2.07, 1.133], [7.774, 1.415, 5.303], [5.506, 10.459, 1.685], [3.528, 2.526, 1.833], [2.554, 2.639, 7.556]], "Si": [[6.71, 5.854, 3.213], [2.623, 1.596, 0.749], [4.216, 10.012, 0.821], [0.606, 10.221, 8.59], [9.908, 8.121, 9.651], [8.338, 10.826, 5.235], [1.445, 6.058, 2.51], [7.052, 7.073, 9.633], [1.025, 2.207, 7.849], [6.626, 2.634, 7.884], [0.773, 4.837, 9.231], [10.486, 8.295, 1.577], [3.248, 10.236, 4.847], [1.444, 7.784, 5.024], [8.602, 2.111, 1.831]]}}, "structure_relaxed_by_dft": {"cubic_cell_side_angstrom": 10.924, "positions_angstrom": {"Al": [[0.428, 3.175, 2.387], [5.121, 4.131, 5.482], [4.845, 8.527, 9.329], [3.107, 2.304, 3.557], [8.237, 2.116, 9.644], [1.934, 7.615, 8.123]], "La": [[4.118, 4.999, 8.433], [5.894, 0.927, 3.72], [6.273, 8.024, 6.151], [3.782, 0.571, 8.266], [7.049, 8.571, 1.862], [9.502, 6.308, 4.374], [1.568, 4.46, 5.831], [8.572, 5.161, 7.793], [6.401, 4.076, 0.657]], "Mg": [[7.206, 10.577, 8.232], [9.308, 2.575, 6.071], [9.633, 10.308, 3.025], [0.572, 0.148, 5.817], [4.282, 6.748, 0.842], [9.66, 8.537, 6.818], [3.081, 4.199, 0.709], [9.788, 0.005, 0.075], [9.392, 5.559, 0.581], [2.005, 9.332, 2.128]], "N": [[9.66, 7.637, 0.319], [1.268, 6.321, 4.181], [8.358, 2.723, 7.906], [6.026, 7.91, 10.635], [5.891, 3.889, 7.106]], "O": [[9.415, 8.332, 2.788], [9.889, 4.518, 5.831], [9.912, 0.05, 4.77], [10.26, 5.467, 9.712], [6.301, 4.846, 4.373], [5.981, 1.131, 7.675], [8.453, 7.025, 6.291], [1.852, 4.606, 10.332], [2.188, 9.084, 4.145], [3.547, 7.365, 8.953], [7.621, 10.153, 3.904], [8.112, 5.426, 2.383], [9.758, 2.641, 2.788], [3.261, 1.901, 10.256], [6.332, 6.577, 8.244], [4.46, 2.766, 4.538], [10.805, 8.241, 5.26], [5.696, 6.165, 2.023], [10.922, 7.679, 8.389], [2.243, 7.708, 6.388], [0.238, 4.961, 2.039], [10.665, 10.159, 7.269], [3.746, 5.113, 5.989], [0.234, 3.476, 8.528], [2.5, 10.818, 6.158], [2.848, 0.002, 1.15], [1.572, 3.105, 3.743], [1.559, 5.709, 8.051], [2.852, 5.691, 1.916], [7.031, 7.309, 3.891], [0.951, 0.88, 8.872], [8.785, 2.797, 0.307], [8.047, 9.871, 6.515], [8.412, 7.931, 8.992], [0.994, 7.537, 1.863], [10.548, 9.64, 9.807], [4.351, 10.059, 10.146], [3.675, 8.576, 1.364], [3.194, 0.54, 3.729], [8.359, 0.385, 9.705], [0.29, 1.977, 6.459], [4.77, 9.779, 4.969], [4.579, 5.011, 10.74], [5.61, 9.343, 7.969], [0.109, 9.865, 1.579], [7.087, 2.383, 2.284], [8.802, 0.464, 1.649], [7.7, 5.675, 10.303], [2.001, 9.416, 8.623], [6.506, 2.766, 9.615], [1.13, 2.091, 1.144], [7.774, 1.421, 5.308], [5.521, 10.456, 1.687], [3.563, 2.528, 1.826], [2.555, 2.664, 7.596]], "Si": [[6.721, 5.851, 3.211], [2.641, 1.593, 0.756], [4.225, 10.007, 0.827], [0.606, 10.202, 8.59], [9.94, 8.04, 9.646], [8.345, 10.835, 5.223], [1.426, 6.051, 2.526], [7.056, 7.046, 9.647], [1.021, 2.219, 7.894], [6.625, 2.636, 7.878], [0.759, 4.868, 9.247], [10.49, 8.3, 1.572], [3.239, 10.249, 4.844], [1.417, 7.802, 5.023], [8.606, 2.075, 1.812]]}}, "run_times": ["melt and quench on the learned potential PET-MAD-S 1.6 (with VASP's single points, to correct its pressure), 6 runs (97 to 102 atoms): 5,806 to 7,554 s each on 4 vCPUs (AMD EPYC).", "r²SCAN+rVV10 relaxation in VASP, 6 runs (97 to 102 atoms): 272 to 1,803 s each on 16 vCPUs (AMD EPYC, Intel Xeon).", "r²SCAN response to a field in VASP, 4 runs (100 to 102 atoms): 1,334 to 2,084 s each on 16 vCPUs (AMD EPYC, Intel Xeon).", "r²SCAN+rVV10 force constants in VASP, 4 runs (100 to 102 atoms): 662 to 1,043 s each on 16 vCPUs (AMD EPYC, Intel Xeon).", "r²SCAN+rVV10 elastic constants in VASP, 6 runs (97 to 102 atoms): 820 to 1,444 s each on 16 vCPUs (AMD EPYC, Intel Xeon).", "HSE06 levels in VASP, 4 runs (100 to 102 atoms): 109 to 336 s each on 16 vCPUs (AMD EPYC, Intel Xeon).", "r²SCAN optical spectrum in VASP, 4 runs (100 to 102 atoms): 424 to 919 s each on 16 vCPUs (AMD EPYC, Intel Xeon)."]}